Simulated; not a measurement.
{"pair": "Nb–Mo", "atomic_numbers": [41, 42], "series": ["Short-range repulsion between Nb and another atom", "Short-range repulsion between Mo and another atom"], "about": "The energy of two neutral atoms as they're pushed together, over that of the separate atoms in the same method. It sets how an ion scatters and slows in plasma etching, sputtering and implantation. Each value is that of the lowest electronic state found with the nuclei at rest. A real collision can be too fast to stay in that state, and can eject electrons, and in a solid the neighbours change the last few eV.", "method": "All-electron calculations in PySCF, spin-unrestricted, with scalar relativity (spin-free X2C), Gaussian nuclei, density fitting and no spin–orbit coupling. The basis is Dyall's uncontracted all-electron triple-zeta one, to which we added even-tempered diffuse functions, and d and f functions in its gaps. It has no counterpoise correction. Of the functionals, r²SCAN is the main one, and only ωB97M-V has a term for dispersion.", "search": "At each distance r²SCAN searched the spins and the numbers of filled σ, π, δ and φ orbitals, in the like double-zeta basis, with real orbitals and the symmetry C2v. It moved one electron at a time, tried the neighbouring distances' configurations and orbitals, and tried opposite spins on the two atoms. The other methods ranked up to twelve of its configurations within 2 eV of its lowest, in that basis. Its own lowest few and each of theirs were then run in the triple-zeta basis, where each method gives its lowest. They all start from r²SCAN's orbitals, so they can miss a state that it puts higher or lacks, as where Hartree–Fock would part the two spins further, or slide into another of the same symmetry. No solution's stability was tested, so one may be a saddle point, and too high. For each free atom, up to eight within 2 eV were run in every method. A d-block atom was also run from every high-spin filling of its s and d orbitals, and of their hybrids. Under about 100 eV, Hartree–Fock then made a like search of its own for the pair, and gives the lower of its two results. MP2 and CCSD(T) weren't run on that search's states.", "correlated_methods": "CCSD(T) is unrestricted MP2 in the triple-zeta basis, plus the difference between CCSD(T) and MP2 in the double-zeta one, without its highest empty orbitals. For the pair it's the lowest over the configurations that are lowest in r²SCAN, ωB97M-V or MP2. A run with an amplitude over 0.6 has broken down, and isn't counted, for the pair or for an atom. CCSD(T) also needs the same Hartree–Fock determinant in both bases. So under 100 eV it isn't given where a jump in the difference between their MP2 correlation energies suggests otherwise, as at about 0.2% of points. MP2 and CCSD(T) correlate the outer 27 of the 83 electrons, and are given only at distances where a gap still lies between those and the rest. In MP2 tests of four heavy pairs that freeze shallow shells, that raised the repulsion by up to 4% at 20 to 110 eV, and by up to 16% at a few eV.", "formulas": "ZBL, Kr–C and Molière aren't calculations of this pair. They're the general screened Coulomb formulas that simulators of sputtering and implantation use, with the last two on Firsov's screening length, as in SDTrimSP's manual (Mutzke et al., report IPP 2019-02).", "numerical_checks": "A sample of 89 pairs was searched again, about twice as widely. Atoms with open d shells are the hardest to search, and there is one such atom in 39 of those pairs, and two in 14. Of the sample's 1845 distances, the second search was over 0.05 eV lower at 5 (at worst by 0.08 eV, for Mg–La at 2.2 Å, or 4% of its energy of 2.11 eV), and the first at 4 (at worst by 0.12 eV, for Br–Zr at 2 Å, or 7.1% of its energy of -1.67 eV). At 24 test geometries of 12 pairs, a much finer grid, exact integrals on the same density, and dropping fewer nearly dependent functions each moved r²SCAN's repulsion by at most 0.004 eV, and at most 0.7%.", "lab_check": "This sort of pair hasn't been checked against measurements, which we have only for pairs of noble gases. Pairs of noble gases missed our check against 26 curves of 14 pairs, which were fitted to the scattering of fast beams between 1954 and 1974, and mostly come from one review (Leonas, Sov. Phys. Usp. 15, 266 (1973)). At the middles of those curves, from 0.4 to 78 eV, r²SCAN's closest approach is off by a mean 5.4% (the mark was 5%, the signed mean is +3.7% and the worst 13%), CCSD(T)'s by 5.4% and the ZBL formula's by 9.7%. In its changes between pairs, of a mean 0.61 Å, r²SCAN is off by 21% (the mark was a third), with the right sign in 219 of the 222 over 0.1 Å.", "doubts": ["Some of these results are doubtful; see the notes after them."], "free_atoms_in_r²SCAN": {"Nb": {"spin": 5, "highest_filled_level_eV": -3.62}, "Mo": {"spin": 6, "highest_filled_level_eV": -4.82}}, "energies_eV": [{"distance_Å": 0.3, "r²SCAN": 10344.3, "LDA": 10316.9, "PBE0": 10337.3, "ωB97M-V": 10342.7, "Hartree–Fock": 10359.2, "ZBL": 10591.4, "Kr–C": 10130.9, "Molière": 10731.5}, {"distance_Å": 0.35, "r²SCAN": 7010.9, "LDA": 6988.0, "PBE0": 7005.4, "ωB97M-V": 7009.6, "Hartree–Fock": 7024.6, "ZBL": 7099.2, "Kr–C": 6786.9, "Molière": 7517.8}, {"distance_Å": 0.4, "r²SCAN": 4992.1, "LDA": 4973.8, "PBE0": 4989.5, "ωB97M-V": 4992.3, "Hartree–Fock": 5011.2, "ZBL": 4924.8, "Kr–C": 4694.3, "Molière": 5431.7}, {"distance_Å": 0.45, "r²SCAN": 3504.6, "LDA": 3489.7, "PBE0": 3501.2, "ωB97M-V": 3503.0, "Hartree–Fock": 3512.7, "MP2": 3505.8, "CCSD(T)": 3507.2, "ZBL": 3511.7, "Kr–C": 3331.6, "Molière": 4011.8}, {"distance_Å": 0.5, "r²SCAN": 2514.7, "LDA": 2502.2, "PBE0": 2512.2, "ωB97M-V": 2513.4, "Hartree–Fock": 2522.9, "MP2": 2515.0, "CCSD(T)": 2516.3, "ZBL": 2560.7, "Kr–C": 2415.6, "Molière": 3011.4}, {"distance_Å": 0.6, "r²SCAN": 1406.8, "LDA": 1397.3, "PBE0": 1405.3, "ωB97M-V": 1405.9, "Hartree–Fock": 1414.7, "MP2": 1406.8, "CCSD(T)": 1408.3, "ZBL": 1434.7, "Kr–C": 1336.9, "Molière": 1755.9}, {"distance_Å": 0.7, "r²SCAN": 841.6, "LDA": 833.8, "PBE0": 840.4, "ωB97M-V": 840.8, "Hartree–Fock": 849.4, "MP2": 841.6, "CCSD(T)": 843.2, "ZBL": 847.2, "Kr–C": 780.0, "Molière": 1056.6}, {"distance_Å": 0.8, "r²SCAN": 509.4, "LDA": 502.8, "PBE0": 508.4, "ωB97M-V": 508.7, "Hartree–Fock": 517.1, "MP2": 509.0, "CCSD(T)": 510.8, "ZBL": 520.1, "Kr–C": 473.1, "Molière": 649.9}, {"distance_Å": 0.9, "r²SCAN": 303.5, "LDA": 298.0, "PBE0": 302.6, "ωB97M-V": 302.8, "Hartree–Fock": 310.5, "MP2": 302.4, "CCSD(T)": 304.3, "ZBL": 329.2, "Kr–C": 295.3, "Molière": 406.2}, {"distance_Å": 1.0, "r²SCAN": 179.6, "LDA": 175.0, "PBE0": 178.9, "ωB97M-V": 178.9, "Hartree–Fock": 186.1, "MP2": 178.0, "CCSD(T)": 179.9, "ZBL": 213.7, "Kr–C": 188.3, "Molière": 257.1}, {"distance_Å": 1.1, "r²SCAN": 106.0, "LDA": 101.9, "PBE0": 105.4, "ωB97M-V": 105.4, "Hartree–Fock": 112.4, "MP2": 103.9, "CCSD(T)": 106.0, "ZBL": 141.8, "Kr–C": 122.0, "Molière": 164.4}, {"distance_Å": 1.2, "r²SCAN": 61.73, "LDA": 57.91, "PBE0": 61.21, "ωB97M-V": 61.2, "Hartree–Fock": 68.27, "MP2": 59.09, "CCSD(T)": 61.46, "ZBL": 95.98, "Kr–C": 80.08, "Molière": 106.0}, {"distance_Å": 1.3, "r²SCAN": 34.64, "LDA": 30.94, "PBE0": 34.2, "ωB97M-V": 34.19, "Hartree–Fock": 41.45, "MP2": 31.35, "CCSD(T)": 34.1, "ZBL": 66.1, "Kr–C": 53.07, "Molière": 68.81}, {"distance_Å": 1.4, "r²SCAN": 18.03, "LDA": 14.37, "PBE0": 17.68, "ωB97M-V": 17.67, "Hartree–Fock": 25.17, "MP2": 14.16, "CCSD(T)": 17.25, "ZBL": 46.27, "Kr–C": 35.44, "Molière": 44.94}, {"distance_Å": 1.5, "r²SCAN": 8.025, "LDA": 4.389, "PBE0": 7.78, "ωB97M-V": 7.781, "Hartree–Fock": 15.51, "MP2": 3.693, "CCSD(T)": 7.042, "ZBL": 32.87, "Kr–C": 23.82, "Molière": 29.5}, {"distance_Å": 1.6, "r²SCAN": 2.257, "LDA": -1.36, "PBE0": 2.136, "ωB97M-V": 2.143, "Hartree–Fock": 9.926, "MP2": -2.904, "CCSD(T)": 1.137, "ZBL": 23.67, "Kr–C": 16.09, "Molière": 19.45}, {"distance_Å": 1.8, "r²SCAN": -2.136, "LDA": -5.736, "PBE0": -2.014, "ωB97M-V": -1.918, "Hartree–Fock": 4.528, "MP2": -9.004, "CCSD(T)": -3.5, "ZBL": 12.71, "Kr–C": 7.437, "Molière": 8.553}, {"distance_Å": 2.0, "r²SCAN": -2.998, "LDA": -6.168, "PBE0": -2.8, "ωB97M-V": -2.658, "Hartree–Fock": 2.408, "MP2": -2.643, "CCSD(T)": -3.832, "ZBL": 7.103, "Kr–C": 3.484, "Molière": 3.808}], "closest_approach": {"about": "The turning point of a head-on collision with that energy in the centre-of-mass frame, by interpolating each method's energies.", "values": [{"energy_eV": 1, "distance_Å": {"r²SCAN": 1.636, "LDA": 1.55, "PBE0": 1.634, "ωB97M-V": 1.634, "MP2": 1.535, "CCSD(T)": 1.603, "ZBL": 2.749, "Kr–C": 2.335, "Molière": 2.336}, "formulas'_errors_in_%_of_r²SCAN's_distance": {"ZBL": 68.1, "Kr–C": 42.8, "Molière": 42.8}, "of_the_methods_but_Hartree–Fock": {"spread_in_%_of_r²SCAN's_distance": 6.2, "against_ZBL": "all stop the atoms closer together"}}, {"energy_eV": 3, "distance_Å": {"r²SCAN": 1.582, "LDA": 1.519, "PBE0": 1.579, "ωB97M-V": 1.579, "Hartree–Fock": 1.926, "MP2": 1.509, "CCSD(T)": 1.561, "ZBL": 2.317, "Kr–C": 2.04, "Molière": 2.059}, "formulas'_errors_in_%_of_r²SCAN's_distance": {"ZBL": 46.4, "Kr–C": 28.9, "Molière": 30.2}, "of_the_methods_but_Hartree–Fock": {"spread_in_%_of_r²SCAN's_distance": 4.6, "against_ZBL": "all stop the atoms closer together"}}, {"energy_eV": 10, "distance_Å": {"r²SCAN": 1.475, "LDA": 1.437, "PBE0": 1.472, "ωB97M-V": 1.472, "Hartree–Fock": 1.598, "MP2": 1.434, "CCSD(T)": 1.465, "ZBL": 1.881, "Kr–C": 1.723, "Molière": 1.762}, "formulas'_errors_in_%_of_r²SCAN's_distance": {"ZBL": 27.5, "Kr–C": 16.8, "Molière": 19.4}, "of_the_methods_but_Hartree–Fock": {"spread_in_%_of_r²SCAN's_distance": 2.8, "against_ZBL": "all stop the atoms closer together"}}, {"energy_eV": 30, "distance_Å": {"r²SCAN": 1.323, "LDA": 1.305, "PBE0": 1.321, "ωB97M-V": 1.321, "Hartree–Fock": 1.365, "MP2": 1.306, "CCSD(T)": 1.32, "ZBL": 1.527, "Kr–C": 1.442, "Molière": 1.496}, "formulas'_errors_in_%_of_r²SCAN's_distance": {"ZBL": 15.4, "Kr–C": 8.9, "Molière": 13.0}, "of_the_methods_but_Hartree–Fock": {"spread_in_%_of_r²SCAN's_distance": 1.4, "against_ZBL": "all stop the atoms closer together"}}, {"energy_eV": 100, "distance_Å": {"r²SCAN": 1.111, "LDA": 1.103, "PBE0": 1.11, "ωB97M-V": 1.11, "Hartree–Fock": 1.123, "MP2": 1.107, "CCSD(T)": 1.111, "ZBL": 1.189, "Kr–C": 1.147, "Molière": 1.213}, "formulas'_errors_in_%_of_r²SCAN's_distance": {"ZBL": 7.0, "Kr–C": 3.2, "Molière": 9.2}, "of_the_methods_but_Hartree–Fock": {"spread_in_%_of_r²SCAN's_distance": 0.7, "against_ZBL": "all stop the atoms closer together"}}, {"energy_eV": 300, "distance_Å": {"r²SCAN": 0.902, "LDA": 0.899, "PBE0": 0.902, "ωB97M-V": 0.902, "Hartree–Fock": 0.907, "MP2": 0.902, "CCSD(T)": 0.903, "ZBL": 0.921, "Kr–C": 0.897, "Molière": 0.966}, "formulas'_errors_in_%_of_r²SCAN's_distance": {"ZBL": 2.1, "Kr–C": -0.6, "Molière": 7.1}, "of_the_methods_but_Hartree–Fock": {"spread_in_%_of_r²SCAN's_distance": 0.4, "against_ZBL": "all stop the atoms closer together"}}, {"energy_eV": 1000, "distance_Å": {"r²SCAN": 0.666, "LDA": 0.664, "PBE0": 0.666, "ωB97M-V": 0.666, "Hartree–Fock": 0.667, "MP2": 0.666, "CCSD(T)": 0.666, "ZBL": 0.668, "Kr–C": 0.653, "Molière": 0.711}, "formulas'_errors_in_%_of_r²SCAN's_distance": {"ZBL": 0.3, "Kr–C": -1.9, "Molière": 6.8}, "of_the_methods_but_Hartree–Fock": {"spread_in_%_of_r²SCAN's_distance": 0.3, "against_ZBL": "all stop the atoms closer together"}}, {"energy_eV": 3000, "distance_Å": {"r²SCAN": 0.4729, "LDA": 0.4723, "PBE0": 0.4728, "ωB97M-V": 0.4729, "Hartree–Fock": 0.4733, "MP2": 0.4728, "CCSD(T)": 0.4729, "ZBL": 0.4745, "Kr–C": 0.466, "Molière": 0.501}, "formulas'_errors_in_%_of_r²SCAN's_distance": {"ZBL": 0.3, "Kr–C": -1.5, "Molière": 5.9}, "of_the_methods_but_Hartree–Fock": {"spread_in_%_of_r²SCAN's_distance": 0.1, "against_ZBL": "all stop the atoms closer together"}}]}, "momentum_transfer_cross_section": {"about": "The classical scattering integral of 1 − cos θ over the impact area, at that energy in the centre-of-mass frame, by our own quadrature. A calculated curve counts only where it's positive, so the pair's attraction is left out. The nuclear stopping is the energy that the moving atom loses to one at rest, integrated over the impact area, and so is that area times half its loss in a head-on collision. It's for the elements' mean masses, and leaves out electronic stopping.", "values": [{"energy_eV": 100, "area_Å²": {"r²SCAN": 4.37, "LDA": 4.31, "PBE0": 4.36, "ωB97M-V": 4.36, "MP2": 4.34, "CCSD(T)": 4.38, "ZBL": 5.16, "Kr–C": 4.75, "Molière": 5.25}, "formulas'_errors_in_%_of_r²SCAN's_area": {"ZBL": 18.0, "Kr–C": 8.7, "Molière": 19.9}, "nuclear_stopping": {"Nb on Mo": {"energy_in_the_laboratory_eV": 197, "eV_Å²": {"r²SCAN": 430.0, "ZBL": 508.0}}, "Mo on Nb": {"energy_in_the_laboratory_eV": 203, "eV_Å²": {"r²SCAN": 444.0, "ZBL": 524.0}}}}, {"energy_eV": 300, "area_Å²": {"r²SCAN": 2.97, "LDA": 2.95, "PBE0": 2.97, "ωB97M-V": 2.97, "MP2": 2.97, "CCSD(T)": 2.98, "ZBL": 3.17, "Kr–C": 2.99, "Molière": 3.43}, "formulas'_errors_in_%_of_r²SCAN's_area": {"ZBL": 6.6, "Kr–C": 0.7, "Molière": 15.3}, "nuclear_stopping": {"Nb on Mo": {"energy_in_the_laboratory_eV": 590, "eV_Å²": {"r²SCAN": 877.0, "ZBL": 935.0}}, "Mo on Nb": {"energy_in_the_laboratory_eV": 610, "eV_Å²": {"r²SCAN": 906.0, "ZBL": 965.0}}}}, {"energy_eV": 1000, "area_Å²": {"r²SCAN": 1.72, "LDA": 1.72, "PBE0": 1.72, "ωB97M-V": 1.72, "MP2": 1.73, "CCSD(T)": 1.73, "ZBL": 1.72, "Kr–C": 1.65, "Molière": 1.95}, "formulas'_errors_in_%_of_r²SCAN's_area": {"ZBL": 0.0, "Kr–C": -4.5, "Molière": 12.9}, "nuclear_stopping": {"Nb on Mo": {"energy_in_the_laboratory_eV": 1968, "eV_Å²": {"r²SCAN": 1700.0, "ZBL": 1700.0}}, "Mo on Nb": {"energy_in_the_laboratory_eV": 2033, "eV_Å²": {"r²SCAN": 1750.0, "ZBL": 1750.0}}}}, {"energy_eV": 3000, "area_Å²": {"r²SCAN": 0.904, "LDA": 0.901, "PBE0": 0.904, "ωB97M-V": 0.904, "MP2": 0.905, "CCSD(T)": 0.905, "ZBL": 0.908, "Kr–C": 0.873, "Molière": 1.03}, "formulas'_errors_in_%_of_r²SCAN's_area": {"ZBL": 0.4, "Kr–C": -3.4, "Molière": 13.8}, "nuclear_stopping": {"Nb on Mo": {"energy_in_the_laboratory_eV": 5905, "eV_Å²": {"r²SCAN": 2670.0, "ZBL": 2680.0}}, "Mo on Nb": {"energy_in_the_laboratory_eV": 6098, "eV_Å²": {"r²SCAN": 2760.0, "ZBL": 2770.0}}}}]}, "electronic_states": {"about": "In r²SCAN. The screening is the energy as a share of the bare nuclei's repulsion. The spin is the excess of electrons with one spin over those with the other, or 2S. Where S² is well over S(S + 1), the determinant mixes several spin states, and its spin needn't be the true ground state's. Other methods' spins are given where their lowest configuration's differs. A dipole is positive if the second atom's end is. The next configuration's energy is over the lowest's, and is given only where one that was run lies within 1 eV. It has to differ in its numbers of σ, π, δ or φ electrons, or of doubly filled orbitals.", "values": [{"distance_Å": 0.3, "screening": 0.125, "electrons": "31 σ, 36 π, 12 δ, 4 φ", "spin": 1, "S²": 0.76, "highest_filled_level_eV": -2.84, "dipole_D": 0.4, "next_configuration_eV": 0.73, "starts_tried": 7}, {"distance_Å": 0.35, "screening": 0.099, "electrons": "31 σ, 36 π, 12 δ, 4 φ", "spin": 1, "S²": 0.76, "highest_filled_level_eV": -3.07, "dipole_D": 0.55, "starts_tried": 19}, {"distance_Å": 0.4, "screening": 0.0805, "electrons": "33 σ, 36 π, 12 δ, 2 φ", "spin": 1, "S²": 1.75, "highest_filled_level_eV": -2.19, "dipole_D": -1.27, "spin_in_other_methods": {"LDA": 3, "PBE0": 3, "ωB97M-V": 3, "Hartree–Fock": 3}, "next_configuration_eV": 0.75, "starts_tried": 22}, {"distance_Å": 0.45, "screening": 0.0636, "electrons": "34 σ, 37 π, 12 δ", "spin": 1, "S²": 1.44, "highest_filled_level_eV": -2.56, "dipole_D": -0.19, "spin_in_other_methods": {"Hartree–Fock": 3}, "next_configuration_eV": 0.04, "starts_tried": 23}, {"distance_Å": 0.5, "screening": 0.0507, "electrons": "35 σ, 36 π, 12 δ", "spin": 1, "S²": 0.77, "highest_filled_level_eV": -2.87, "dipole_D": -0.09, "spin_in_other_methods": {"Hartree–Fock": 3}, "next_configuration_eV": 0.63, "starts_tried": 13}, {"distance_Å": 0.6, "screening": 0.034, "electrons": "35 σ, 36 π, 12 δ", "spin": 1, "S²": 0.77, "highest_filled_level_eV": -2.43, "dipole_D": -0.79, "next_configuration_eV": 0.54, "starts_tried": 10}, {"distance_Å": 0.7, "screening": 0.0238, "electrons": "35 σ, 36 π, 12 δ", "spin": 1, "S²": 0.76, "highest_filled_level_eV": -2.23, "dipole_D": -0.99, "next_configuration_eV": 0.49, "starts_tried": 6}, {"distance_Å": 0.8, "screening": 0.0164, "electrons": "35 σ, 36 π, 12 δ", "spin": 1, "S²": 0.76, "highest_filled_level_eV": -2.49, "dipole_D": -0.47, "starts_tried": 6}, {"distance_Å": 0.9, "screening": 0.011, "electrons": "35 σ, 36 π, 12 δ", "spin": 1, "S²": 0.76, "highest_filled_level_eV": -2.78, "dipole_D": -0.45, "starts_tried": 6}, {"distance_Å": 1.0, "screening": 0.00724, "electrons": "35 σ, 36 π, 12 δ", "spin": 1, "S²": 0.75, "highest_filled_level_eV": -2.84, "dipole_D": -0.64, "starts_tried": 6}, {"distance_Å": 1.1, "screening": 0.0047, "electrons": "35 σ, 36 π, 12 δ", "spin": 1, "S²": 0.75, "highest_filled_level_eV": -2.85, "dipole_D": -0.8, "starts_tried": 6}, {"distance_Å": 1.2, "screening": 0.00299, "electrons": "35 σ, 36 π, 12 δ", "spin": 1, "S²": 0.75, "highest_filled_level_eV": -2.89, "dipole_D": -0.83, "starts_tried": 9}, {"distance_Å": 1.3, "screening": 0.00182, "electrons": "35 σ, 36 π, 12 δ", "spin": 1, "S²": 0.75, "highest_filled_level_eV": -2.98, "dipole_D": -0.75, "starts_tried": 9}, {"distance_Å": 1.4, "screening": 0.00102, "electrons": "35 σ, 36 π, 12 δ", "spin": 1, "S²": 0.75, "highest_filled_level_eV": -3.13, "dipole_D": -0.62, "starts_tried": 19}, {"distance_Å": 1.5, "screening": 0.000485, "electrons": "35 σ, 36 π, 12 δ", "spin": 1, "S²": 0.75, "highest_filled_level_eV": -3.32, "dipole_D": -0.49, "starts_tried": 24}, {"distance_Å": 1.6, "screening": 0.000146, "electrons": "35 σ, 36 π, 12 δ", "spin": 1, "S²": 0.75, "highest_filled_level_eV": -3.53, "dipole_D": -0.39, "starts_tried": 24}, {"distance_Å": 1.8, "screening": -0.000155, "electrons": "35 σ, 36 π, 12 δ", "spin": 1, "S²": 0.76, "highest_filled_level_eV": -3.69, "dipole_D": -0.23, "next_configuration_eV": 0.34, "starts_tried": 40}, {"distance_Å": 2.0, "screening": -0.000242, "electrons": "36 σ, 36 π, 11 δ", "spin": 1, "S²": 1.74, "highest_filled_level_eV": -4.41, "dipole_D": -0.27, "next_configuration_eV": 0.6, "starts_tried": 30}]}, "convergence_with_the_basis": [{"distance_Å": 0.45, "r²SCAN_eV": {"double_zeta": 3520.0, "triple_zeta": 3504.6, "quadruple_zeta": 3499.1}, "triple_over_quadruple_in_%": 0.2}, {"distance_Å": 0.9, "r²SCAN_eV": {"double_zeta": 304.2, "triple_zeta": 303.5, "quadruple_zeta": 301.9}, "triple_over_quadruple_in_%": 0.5}, {"distance_Å": 1.3, "r²SCAN_eV": {"double_zeta": 34.99, "triple_zeta": 34.64, "quadruple_zeta": 34.21}, "triple_over_quadruple_in_%": 1.3}, {"distance_Å": 1.6, "r²SCAN_eV": {"double_zeta": 2.458, "triple_zeta": 2.257, "quadruple_zeta": 2.16}, "triple_over_quadruple_in_%": 4.5}], "against_VASP": {"about": "How close VASP's PAW files can come. These are other runs than those above: r²SCAN without spin and with Fermi smearing of 0.3 eV, for the pair and its atoms, so that both codes treat spin and occupations alike. The values are free energies. VASP had its PBE-made files, a cubic box of 11 Å and the stated cutoff. Its error is against PySCF with all electrons, and includes those of its frozen cores, its overlapping spheres, its cutoff and its box, and that of PySCF's basis. The box's reached 3.5% in tests with Cs, at 3 eV. VASP's error is given as a percentage only where the all-electron repulsion is over 3 eV. A null is a run that didn't converge or finish, as VASP's may not where its spheres overlap far.", "values": [{"distance_Å": 1.0, "all_electrons_eV": 173.8, "VASP_eV": {"Nb_pv and Mo at 400 eV": 106.3, "Nb_sv and Mo_pv at 400 eV": 152.9, "Nb_sv_GW and Mo_sv_GW at 900 eV": 180.5}, "error_in_%": {"Nb_pv and Mo at 400 eV": -38.8, "Nb_sv and Mo_pv at 400 eV": -12.0, "Nb_sv_GW and Mo_sv_GW at 900 eV": 3.9}}, {"distance_Å": 1.1, "all_electrons_eV": 100.2, "VASP_eV": {"Nb_pv and Mo at 400 eV": 65.72, "Nb_sv and Mo_pv at 400 eV": 93.54, "Nb_sv_GW and Mo_sv_GW at 900 eV": 104.6}, "error_in_%": {"Nb_pv and Mo at 400 eV": -34.4, "Nb_sv and Mo_pv at 400 eV": -6.6, "Nb_sv_GW and Mo_sv_GW at 900 eV": 4.4}}, {"distance_Å": 1.2, "all_electrons_eV": 55.86, "VASP_eV": {"Nb_pv and Mo at 400 eV": 37.94, "Nb_sv and Mo_pv at 400 eV": 53.71, "Nb_sv_GW and Mo_sv_GW at 900 eV": 58.0}, "error_in_%": {"Nb_pv and Mo at 400 eV": -32.1, "Nb_sv and Mo_pv at 400 eV": -3.8, "Nb_sv_GW and Mo_sv_GW at 900 eV": 3.8}}, {"distance_Å": 1.3, "all_electrons_eV": 28.78, "VASP_eV": {"Nb_pv and Mo at 400 eV": 19.52, "Nb_sv and Mo_pv at 400 eV": 27.46, "Nb_sv_GW and Mo_sv_GW at 900 eV": 29.66}, "error_in_%": {"Nb_pv and Mo at 400 eV": -32.2, "Nb_sv and Mo_pv at 400 eV": -4.6, "Nb_sv_GW and Mo_sv_GW at 900 eV": 3.1}}, {"distance_Å": 1.4, "all_electrons_eV": 12.17, "VASP_eV": {"Nb_pv and Mo at 400 eV": 7.562, "Nb_sv and Mo_pv at 400 eV": 10.88, "Nb_sv_GW and Mo_sv_GW at 900 eV": 12.45}, "error_in_%": {"Nb_pv and Mo at 400 eV": -37.9, "Nb_sv and Mo_pv at 400 eV": -10.6, "Nb_sv_GW and Mo_sv_GW at 900 eV": 2.3}}, {"distance_Å": 1.5, "all_electrons_eV": 2.171, "VASP_eV": {"Nb_pv and Mo at 400 eV": 0.05, "Nb_sv and Mo_pv at 400 eV": 1.07, "Nb_sv_GW and Mo_sv_GW at 900 eV": 2.187}}, {"distance_Å": 1.6, "all_electrons_eV": -3.604, "VASP_eV": {"Nb_pv and Mo at 400 eV": -4.436, "Nb_sv and Mo_pv at 400 eV": -4.293, "Nb_sv_GW and Mo_sv_GW at 900 eV": -3.661}}, {"distance_Å": 1.8, "all_electrons_eV": -8.199, "VASP_eV": {"Nb_pv and Mo at 400 eV": -8.142, "Nb_sv and Mo_pv at 400 eV": -8.237, "Nb_sv_GW and Mo_sv_GW at 900 eV": -8.237}}, {"distance_Å": 2.0, "all_electrons_eV": -8.776, "VASP_eV": {"Nb_pv and Mo at 400 eV": -8.648, "Nb_sv and Mo_pv at 400 eV": -8.728, "Nb_sv_GW and Mo_sv_GW at 900 eV": -8.794}}, {"distance_Å": 2.2, "all_electrons_eV": -7.938, "VASP_eV": {"Nb_pv and Mo at 400 eV": -7.869, "Nb_sv and Mo_pv at 400 eV": -7.927, "Nb_sv_GW and Mo_sv_GW at 900 eV": -7.948}}]}, "notes_on_the_results": {"doubts": ["At 1.5, 1.6, 1.8 Å a coupled-cluster amplitude is over 0.25, so one determinant describes the pair poorly, and MP2 and CCSD(T) are less sure there.", "At 1.4, 1.5, 1.6, 1.8 Å MP2 is over 1.5 eV and over 10% from CCSD(T), so its second order isn't enough there."]}, "run_times": ["a free atom's levels in PySCF, in r²SCAN and then Hartree–Fock, to choose its frozen core, 2 runs (1 atoms): 10 to 13 s each on 16 vCPUs (AMD EPYC).", "all-electron runs of a free atom in PySCF: a search of its configurations in r²SCAN, and then LDA, PBE0, ωB97M-V, Hartree–Fock, MP2 and CCSD(T), 2 runs (1 atoms): 170 to 209 s each on 16 vCPUs (AMD EPYC).", "all-electron runs of the pair at each distance in PySCF: a search of its configurations in r²SCAN, and then LDA, PBE0, ωB97M-V, Hartree–Fock, MP2 and CCSD(T) (2 atoms): 9,039 s on 32 vCPUs (Intel Xeon).", "a search of the pair's configurations, in all-electron Hartree–Fock in PySCF (2 atoms): 2,742 s on 16 vCPUs (AMD EPYC).", "all-electron runs of a free atom in PySCF, from each high-spin filling of its s and d orbitals: r²SCAN, LDA, PBE0, ωB97M-V, Hartree–Fock, MP2 and CCSD(T), 2 runs (1 atoms): 182 to 227 s each on 16 vCPUs (AMD EPYC).", "all-electron r²SCAN single points without spin in PySCF, of the pair and its atoms (2 atoms): 179 s on 16 vCPUs (AMD EPYC)."]}